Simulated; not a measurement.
{"fragment": "cyclo[CH2CHCHCHCHCH]", "formula": "C6H7", "face": "Cu(111)", "about": "Part of a network of reactions for the thermal atomic layer deposition of Cu on itself. The slab was cut from the crystal at rev-vdW-DF2's lattice (a = 3.608 Å), and is 6.2 Å thick, with its lowest 50% of atoms held. In rev-vdW-DF2's tests of this slab with Cl, CO and an adatom, a finer k-mesh than the energies' moved an energy of adsorption by up to 0.02 eV (1.4%), a wider cell (where the site was the same) by 0.03 eV (2.2%), and more held layers by 0.04 eV (3.0%), where the percentages are of those energies' mean size.", "method": "Plane-wave PAW DFT. rev-vdW-DF2 made the structures and vibrations, from starts that learned potentials proposed, and r²SCAN+rVV10, optB88-vdW and RPBE are single points on those structures. optB88-vdW is close kin to rev-vdW-DF2, so their agreement shows little, and RPBE has no dispersion, so it binds large fragments too weakly. A star marks what is adsorbed. Each fragment is alone in its cell on a clean face, where a film that grows is crowded and rough. Energies are electronic, with no zero-point energy unless they say so. The slab is Cu64, with its lowest 32 atoms held, in a cell of 0.90 nm² by 25 Å, with a dipole correction. Its k-mesh is 2×2 shifted for structures and 4×4 shifted for energies, which are extrapolated from a Gaussian smearing of 0.2 eV. Each energy had a search for lower electronic states. rev-vdW-DF2's also tested for a magnet, and the other methods have spin only where it found one. Free molecules and solids were relaxed in rev-vdW-DF2 too, in cells and meshes of their own, and each method has one cutoff for them and the slab. Atoms count as bonded within 1.22 times the sum of their covalent radii plus 0.1 Å, and hollows of different stacking aren't told apart. Wavenumbers are with the slab held still, so by the reduced mass the stretch of a bond to one of its atoms is too low, by up to about half where that atom is much the lighter.", "search": "The learned potential PET-MAD relaxed 112 starts, which were made by docking it at random sites. It then tried 96 changes to the lowest. Another learned potential relaxed 144 more starts. DFT relaxed 2 of the proposed structures.", "known_errors": ["Against 9 binding energies of H, O and small molecules on Ru, Rh and Ir, derived from measurements, the mean absolute error was 0.33 eV (29% of the mean size) in rev-vdW-DF2, 0.49 (43%) in r²SCAN+rVV10, 0.33 (29%) in optB88-vdW and 0.29 (25%) in RPBE. In rev-vdW-DF2, all of them were too strong. RPBE's error is mostly that of NH₃ and two alkanes, which it binds too weakly or not at all. In rev-vdW-DF2, 7 differences between them of over 0.2 eV (0.61 on average) were 25% off, and 100% had the right sign. So rev-vdW-DF2 missed our pass mark (0.2 eV and 25%, with differences under 50% off and 85% right in sign). Trends between faces are barely tested. No measured case had a halogen, a precursor or a large ligand, or was on Mo or a compound.", "A random 75 early fragments were searched again, about three times as hard and from another seed. In rev-vdW-DF2 that found a state over 0.1 eV lower (3% of a mean formation energy) in 6 of them, by at most 0.8 eV. The larger ones among them had had about 50 to 65 starts on PET-MAD, where later ones have 112."], "first_starts_that_became_something_else_on_PET-MAD": {"[CH]1[CH][CH]2[CH][CH]2[CH2]1*": 7}, "formation_energy_eV": {"reaction": "6 CH4(g) → cyclo[CH2CHCHCHCHCH]* + 8.5 H2(g)", "rev-vdW-DF2": 6.09, "r²SCAN+rVV10": 6.54, "optB88-vdW": 6.07, "RPBE": 8.28, "range": "2.21 eV, 33% of their mean size (0.47 eV without RPBE)", "signs": "agree"}, "in_rev-vdW-DF2": {"bonded": "C to 1 Cu (×3)", "bonds_to_the_slab_Å": {"C1–Cu(s)": [2.2], "C5–Cu(s)": [2.16], "C10–Cu(s)": [2.17]}, "own_bonds_Å": {"C1–C3": 1.43, "C3–C5": 1.4, "C5–C7": 1.51, "C7–C10": 1.51, "C1–C12": 1.43, "C10–C12": 1.41}, "bader_charge_e": -0.23, "bader_charges_e": {"C1": -0.12, "C3": -0.07, "C5": -0.12, "C7": 0.07, "C10": -0.11, "C12": -0.08}, "work_function_eV": {"clean": 5.02, "with_it": 4.05}, "d_band_centre_of_the_bonded_atoms_when_clean_eV": -2.44, "largest_move_of_a_slab_atom_Å": 0.16, "wavenumbers_cm-1": "59 72 87 181 203 227 283 369 525 550 577 693 732 770 843 867 902 926 929 960 999 1061 1115 1130 1156 1281 1300 1371 1391 1415 1419 1476 2797 2920 3008 3013 3049 3050 3079", "poses_and_their_eV_above_it_on_the_structures_mesh": [["C to 1 Cu (×3)", 0.0], ["C to 1 Cu (×3)", 0.05]], "structure_Å": "C1 0.00 0.00 2.23; H2 -0.02 -1.06 2.50; C3 1.24 0.71 2.24; H4 2.18 0.14 2.30; C5 1.29 2.11 2.27; H6 2.26 2.58 2.49; C7 0.06 2.86 2.74; H8 0.06 2.87 3.86; H9 0.08 3.91 2.43; C10 -1.21 2.17 2.28; H11 -2.16 2.67 2.51; C12 -1.21 0.76 2.24; H13 -2.17 0.22 2.30; Cu(s) 0.02 -0.41 0.07; Cu(s) 1.37 1.89 0.12; Cu(s) -1.31 1.90 0.14"}, "run_times": ["a search for a fragment's poses with the learned potential PET-MAD (77 atoms): 797 s on 16 vCPUs (Intel Xeon).", "relaxations with a learned potential, and not DFT (77 atoms): 27 s on one shared H100.", "rev-vdW-DF2 relaxation of a slab, 3 runs (64 to 77 atoms): 33 to 833 s each on 16 vCPUs (AMD EPYC, Intel Xeon).", "rev-vdW-DF2 single point on a slab, with a search for lower electronic states, 3 runs (64 to 77 atoms): 22 to 346 s each on 16 vCPUs (AMD EPYC).", "r²SCAN+rVV10 single point on a slab, with a search for lower electronic states, 2 runs (64 to 77 atoms): 210 to 232 s each on 16 vCPUs (AMD EPYC).", "optB88-vdW single point on a slab, with a search for lower electronic states, 2 runs (64 to 77 atoms): 73 to 222 s each on 16 vCPUs (Intel Xeon).", "RPBE single point on a slab, with a search for lower electronic states, 2 runs (64 to 77 atoms): 50 to 86 s each on 16 vCPUs (AMD EPYC).", "rev-vdW-DF2 force constants of an adsorbate by finite differences in the DFT code, 3 runs (77 atoms): 636 to 801 s each on 16 vCPUs (Intel Xeon)."]}